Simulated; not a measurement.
{"material": "amorphous Si₅₇Sr₂₄Al₁₉ oxide", "nominal_atomic_percent": {"Al": 7.13, "O": 62.48, "Si": 21.39, "Sr": 9.01}, "how_its_cells_were_made": "The learned potential PET-MAD-S 1.6 cooled 6 melts of about 100 atoms (starting temperature 3900 to 4300 K) at 86 to 95 K/ps, with its pressure corrected to DFT's, to 45% of their starting temperature, and then to 300 K in a few ps. VASP, in r²SCAN+rVV10 without spin, then relaxed each glass's atoms and volume at 0 K. Springs kept the hot anions from pairing. So fast a quench leaves more disorder than a real glass has, and the composition may really crystallise or unmix.", "cell": "Number 3 of 6. One cell's values scatter about the glass's.", "atoms_in_the_cell": {"Al": 8, "O": 63, "Si": 21, "Sr": 9}, "structure": {"method": "A learned potential's quench, last relaxed in r²SCAN+rVV10 by our DFT code.", "cubic_cell_side_angstrom": 11.549, "positions_angstrom": {"Al": [[8.57, 3.25, 6.76], [11.5, 3.88, 7.56], [9.89, 8.85, 2.75], [5.3, 1.97, 0.03], [1.0, 2.43, 2.44], [2.77, 6.27, 7.74], [7.37, 7.53, 3.57], [9.15, 0.64, 4.51]], "O": [[6.57, 2.47, 3.68], [2.24, 7.78, 0.23], [8.74, 2.27, 5.24], [8.53, 4.17, 3.13], [1.88, 1.33, 10.3], [8.03, 10.94, 4.92], [11.43, 8.93, 6.21], [9.06, 7.9, 8.15], [3.47, 3.04, 5.8], [2.13, 6.41, 2.56], [0.91, 4.62, 11.04], [11.03, 10.12, 3.0], [10.93, 7.89, 1.56], [5.23, 4.99, 6.42], [8.58, 9.32, 1.63], [0.85, 3.71, 6.11], [2.58, 5.32, 4.93], [9.13, 7.74, 3.9], [6.1, 1.85, 10.02], [6.88, 5.85, 10.61], [4.0, 7.5, 7.58], [6.06, 11.54, 3.17], [1.64, 11.18, 0.81], [11.3, 6.91, 10.53], [3.19, 4.6, 7.87], [2.92, 8.98, 9.44], [1.95, 7.98, 4.64], [9.04, 7.47, 11.38], [7.71, 2.71, 8.11], [0.24, 2.54, 8.56], [1.96, 2.91, 3.82], [2.23, 6.45, 9.55], [1.39, 7.0, 6.97], [7.35, 6.65, 6.76], [0.08, 5.3, 8.61], [6.46, 6.25, 4.34], [6.55, 0.41, 7.77], [11.51, 1.09, 2.73], [7.5, 4.25, 5.61], [4.95, 3.6, 0.53], [6.58, 8.4, 11.46], [0.12, 6.1, 4.33], [1.74, 11.13, 4.05], [2.4, 9.48, 6.87], [2.21, 2.21, 1.22], [7.49, 6.93, 1.9], [4.07, 0.75, 0.19], [0.08, 3.77, 1.78], [6.49, 8.99, 3.86], [10.75, 0.25, 5.02], [4.71, 10.12, 7.94], [9.83, 4.31, 7.15], [4.5, 7.08, 10.57], [11.03, 0.25, 9.65], [7.11, 9.41, 7.06], [8.58, 0.99, 2.87], [6.46, 7.81, 8.94], [5.51, 10.85, 5.56], [11.16, 2.29, 11.16], [5.13, 2.63, 7.69], [6.7, 1.65, 1.12], [9.79, 4.56, 0.06], [10.78, 9.43, 10.88]], "Si": [[6.36, 1.89, 8.48], [7.51, 7.99, 7.75], [10.6, 8.01, 11.51], [4.27, 3.8, 7.02], [0.76, 5.81, 9.94], [7.88, 8.09, 0.82], [2.47, 0.88, 0.24], [0.35, 1.57, 9.81], [2.11, 3.78, 5.17], [7.01, 1.22, 2.6], [3.01, 7.72, 10.45], [3.54, 9.01, 7.92], [6.11, 7.22, 10.41], [11.18, 3.78, 0.21], [1.38, 8.41, 6.13], [6.6, 10.5, 4.35], [7.85, 3.31, 4.24], [0.19, 11.41, 3.8], [1.67, 6.42, 4.07], [6.53, 5.64, 5.78], [5.99, 10.6, 7.12]], "Sr": [[10.24, 6.81, 6.09], [1.82, 9.07, 2.15], [10.79, 9.83, 8.46], [10.64, 11.46, 0.6], [9.05, 5.66, 9.53], [7.14, 4.39, 0.98], [3.66, 0.89, 4.34], [2.99, 4.75, 1.01], [10.26, 5.67, 2.5]]}}, "density": {"method": "The volume that VASP's r²SCAN+rVV10 gave after the learned potential's quench.", "known_error": "It was 4% from the measured density (root mean square) in 45 oxide glasses and dense films.", "g_per_cm3": 2.81}, "thermal_conductivity": {"method": "Calculated by the harmonic theory of Allen and Feldman, in r²SCAN+rVV10 without spin, by our plane-wave PAW DFT code. That relaxed the cell's atoms again at its volume, to 0.003 eV/Å, and found its force constants by perturbation theory, at 500 eV and Γ. They were interpolated to 4×4×4 wavevectors, with the long-ranged forces of the Born charges. A mode's diffusivity sums its couplings to the others by the heat flux, and we gave that sum's delta function a Gaussian's standard deviation of 1.3 meV, which is four spacings of the lower half of the modes. The modes have Bose–Einstein statistics, and the structure is frozen at every temperature. Anharmonicity, the long free paths of sound waves, any electrons' heat and a film's interfaces are left out.", "known_error": "It usually reads low, and it failed its check on films. For about 55 bulk oxide glasses at room temperature, it gave a median 0.8 of the measured value, and 0.65 to 1.1 for eight in ten. About a quarter of those were measured as diffusivities, which we multiplied by our own heat capacities. For 19 oxide and nitride films the median was 0.8 too, but that range was 0.5 to 1.6, and it predicted the changes between one laboratory's films no better than assuming none. In–Zn and In–Ga–Zn oxides read 0.45 to 0.75, and no oxide of Hf or Zr could be checked. Other temperatures are nearly unchecked, and the cold values can be much lower still, as Si₃N₄'s was at 100 K.", "at_300_k_w_per_m_k": 0.708, "along_x_y_and_z_at_300_k_w_per_m_k": [0.606, 0.714, 0.804], "by_temperature_w_per_m_k": {"100 K": 0.381, "150 K": 0.51, "200 K": 0.598, "250 K": 0.661, "300 K": 0.708, "400 K": 0.772, "500 K": 0.811, "600 K": 0.837}}, "dielectric_response": {"method": "Perturbation theory in r²SCAN+rVV10 by our DFT code, on a shifted 2×2×2 mesh, with the ions' part from the harmonic modes at Γ. One soft mode can dominate that part in a cell.", "known_error": "These weren't themselves checked against measurements. In 356 oxide cells both constants were a median 2% above those of a method in VASP, whose static constant erred by about 25% against measured oxides. That one was 1.6 to 1.8 times too high for five of nine films with much La or Zr, and only 0.4 to 0.6 of the four highest measured constants, those of Nb₂O₅, SrTa₂O₆, LaLuO₃ and a bismuth borate.", "electronic_dielectric_constant": 2.37, "static_dielectric_constant": 6.46, "mean_born_charges_e": {"Al": 2.59, "O": -1.69, "Si": 3.06, "Sr": 2.39}}, "run_times": ["r²SCAN+rVV10 relaxation, perturbation theory with a field and Allen–Feldman sums in our DFT code (101 atoms): 470 s on 16 vCPUs (AMD EPYC)."]}